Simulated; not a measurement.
{"formula": "CsTlPbBr6", "space_group": "P312", "property": "band gap", "method": {"name": "HSE06, without phonons or spin–orbit coupling, but for the values that name the coupling", "program": "dft", "known_error": "In our tests on 150 semiconductors to which it gave 1 to 4 eV, HSE06 missed the measured gap by 0.3 eV on average, and was up to about 1 eV too narrow in ionic ones."}, "notes": ["HSE06's band edges were sought on its k-mesh, at points where the ground state's bands lie at or near their edges, and where its own levels pointed to a narrower gap. So a place that symmetry doesn't fix is usually taken from those bands, and is only rough.", "The change that spin–orbit coupling makes to the gap is from HSE06 made self-consistent with it.", "In our tests on 16 gaps under 4 eV, HSE06 with the coupling was 0.2 eV narrower than measured on average, and it can be 1 eV narrower in an ionic crystal.", "Coordinates of k are in the reciprocal axes of the conventional cell."], "structure": {"cell": {"a": 7.585, "c": 7.463}, "sites": [["Cs", "1a", 0, 0, 0], ["Tl", "1d", "1/3", "2/3", 0.5], ["Pb", "1f", "2/3", "1/3", 0.5], ["Br", "6l", 0.0255, 0.3917, 0.2782]], "relaxed_in": "r²SCAN+rVV10", "starting_structure": "a calculated one from the Alexandria database"}, "values": {"band_gap_eV": 2.2, "gap_type": "indirect", "valence_top_at": "near k = (0.67, −0.33, 0.33)", "conduction_bottom_at": "Γ", "least_direct_gap_eV": 2.49, "least_direct_gap_at": "near k = (0.63, −0.3, 0.43)", "band_gap_with_spin_orbit_eV": 2.14, "least_direct_gap_with_spin_orbit_eV": 2.41}, "ground_state": {"method": "r²SCAN+rVV10", "program": "dft", "energy_above_hull_meV_per_atom": 65, "band_gap_eV": 1.62, "band_gap_with_spin_orbit_eV": 1.57, "magnetic_order": "none"}, "run_times": {"this_property": ["HSE06 single point with band energies, 2 runs (9 atoms): 18 s (12 k-points, bands at 1 k-point) and 35 s (3×3×3 k-mesh, bands at 6 k-points) on 16 vCPUs (Intel Xeon).", "HSE06+SOC single point with band energies (9 atoms, 12 k-points, bands at 1 k-point): 92 s on 16 vCPUs (Intel Xeon).", "Together these used 39 vCPU-minutes."]}}